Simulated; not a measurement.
{"formula": "Pt3Ag", "space_group": "Pm-3m", "property": "Bader charges", "method": {"name": "r²SCAN, with Bader's analysis of the density", "program": "our DFT code", "known_error": "In our tests on over 100 crystals, our DFT code's and VASP's mean charges of an element differed by 0.01 e in the median, and by about 0.3 e at most, in perchlorates, where our DFT code's match a calculation with all the electrons."}, "notes": ["A Bader charge is not an oxidation state: in a salt it's usually smaller, and in an alloy it also counts how the atoms share the space.", "Our own script averages the atoms' charges, and gives any maximum of the density on a bond between two like atoms of a non-metal or metalloid to those atoms.", "Electrons between the atoms, as in an electride, count as an atom's unless the density has a maximum there.", "The values leave out spin–orbit coupling.", "The remaining notes are on the crystal's structure and ground state.", "A real form can lie above another if it is made at high pressure or temperature. DFT can also misrank two forms, as r²SCAN puts rutile above anatase, and hcp Co above bcc."], "caution": "The crystal's structure or ground state is in some doubt; see the notes after the results.", "structure": {"cell": {"a": 3.968}, "sites": [["Pt", "3c", 0, 0.5, 0.5], ["Ag", "1a", 0, 0, 0]], "relaxed_in": "r²SCAN", "starting_structure": "a calculated one from the Materials Project"}, "values": {"mean_charges_e": {"Pt": -0.12, "Ag": 0.35}, "mean_basin_volumes_Å3": {"Pt": 16.4, "Ag": 13.3}}, "ground_state": {"method": "r²SCAN", "program": "our DFT code", "energy_above_hull_meV_per_atom": 44, "magnetic_order": "none"}, "notes_on_the_results": {"notes": ["The remaining notes are on the crystal's structure and ground state.", "Another structure of this formula, one from Alexandria in space group R-3m, lies 16 meV per atom below the crystal."]}, "run_times": {"this_property": ["Our DFT code, r²SCAN single point with Bader charges (4 atoms, 3,456 k-points): 6 s on 4 vCPUs (AMD EPYC)."]}}